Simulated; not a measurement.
{"formula": "Zr2Ti2N3", "space_group": "C2/m", "property": "Bader charges", "method": {"name": "r²SCAN, with Bader's analysis of the density", "program": "our DFT code", "known_error": "In our tests on over 100 crystals, our DFT code's and VASP's mean charges of an element differed by 0.01 e in the median, and by about 0.3 e at most, in perchlorates, where our DFT code's match a calculation with all the electrons."}, "notes": ["A Bader charge is not an oxidation state: in a salt it's usually smaller, and in an alloy it also counts how the atoms share the space.", "Our own script averages the atoms' charges, and gives any maximum of the density on a bond between two like atoms of a non-metal or metalloid to those atoms.", "Electrons between the atoms, as in an electride, count as an atom's unless the density has a maximum there."], "structure": {"cell": {"a": 10.708, "b": 3.157, "c": 5.309, "beta": 106.19}, "sites": [["Zr", "4i", 0.3843, 0, 0.1552], ["Ti", "4i", 0.1437, 0, 0.3518], ["N", "2a", 0, 0, 0], ["N", "4i", 0.2485, 0, 0.7461]], "relaxed_in": "r²SCAN", "starting_structure": "a calculated one from the Alexandria database"}, "values": {"mean_charges_e": {"Zr": 1.68, "Ti": 1.23, "N": -1.94}, "mean_basin_volumes_Å3": {"Zr": 13.5, "Ti": 11.5, "N": 12.0}}, "ground_state": {"method": "r²SCAN", "program": "our DFT code", "energy_above_hull_meV_per_atom": 0, "magnetic_order": "none"}, "run_times": {"this_property": ["Our DFT code, r²SCAN single point with Bader charges (7 atoms, 1,024 k-points): 24 s on 4 vCPUs (AMD EPYC)."]}}